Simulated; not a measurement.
{"formula": "C15H13Cl2NOS", "space_group": "P-1", "property": "orbital make-up of the electronic states", "method": {"name": "r²SCAN+rVV10, with Löwdin's projections of the states", "program": "our DFT code", "known_error": "In our tests on 61 crystals, our DFT code and VASP agreed within 0.05 eV on a centre and 1 point on a share nine times in ten, but another choice of orbitals often changes a share by 10 to 60% of itself, and typically moves a centre by 0.1 eV, or by 0.3 for an early metal's d and 0.7 for a metal's p."}, "notes": ["Our DFT code projects the states on free atoms' orbitals, made orthogonal by Löwdin's method, and our own script averages over energy, so counts and shares are approximate.", "A shell's centre is the mean energy of the middle 80% of its filled states, over all its element's atoms, and its marks are the means around their 10% and 90% points. Its count includes its share of the bonds, so a formally empty shell has one too.", "What a shell has below the lowest energy that is counted, as in the 2s bands of N, O and F, is left out, so its count can be short.", "Energies are from the valence-band top, and states are counted down to −12 eV. A shell may have gaps between its marks, so its centre is a mean and needn't be a level. Weight in a distant band can pull a mark far out, and the centre too.", "The shares of the highest filled and the lowest empty state are means over any states that are degenerate with them. Those within 0.3 eV can differ, since a flatter band nearby can outweigh that state.", "The rest of the states lies in shells that aren't named, such as most elements' outer s, or in no orbital, as between the atoms."], "caution": "The crystal's structure or ground state is in some doubt; see the notes after the results.", "values": {"filled_shells": {"C 2p": {"electrons_per_atom": 2.8, "centre_eV": -5.55, "lower_mark_eV": -9.6, "upper_mark_eV": -1.6}, "H 1s": {"electrons_per_atom": 0.7, "centre_eV": -6.25, "lower_mark_eV": -9.9, "upper_mark_eV": -3.7}, "O 2p": {"electrons_per_atom": 4.6, "centre_eV": -3.48, "lower_mark_eV": -6.9, "upper_mark_eV": -1.1}, "N 2p": {"electrons_per_atom": 3.0, "centre_eV": -5.1, "lower_mark_eV": -8.5, "upper_mark_eV": -0.1}, "S 3p": {"electrons_per_atom": 3.7, "centre_eV": -4.37, "lower_mark_eV": -8.5, "upper_mark_eV": -1.6}, "Cl 3p": {"electrons_per_atom": 5.0, "centre_eV": -4.4, "lower_mark_eV": -7.8, "upper_mark_eV": -2.5}}, "shares_within_0.3_eV_of_the_valence_band_top_percent": {"C 2p": 58, "N 2p": 28, "H 1s": 7, "O 2p": 5, "Cl 3p": 1, "the rest": 1}, "shares_within_0.3_eV_of_the_conduction_band_bottom_percent": {"C 2p": 71, "O 2p": 14, "N 2p": 4, "S 3p": 3, "H 1s": 1, "Cl 3p": 1, "the rest": 4}, "shares_of_the_highest_filled_state_percent": {"C 2p": 55, "N 2p": 31, "H 1s": 8, "O 2p": 4, "Cl 3p": 1, "the rest": 1}, "shares_of_the_lowest_empty_state_percent": {"C 2p": 71, "O 2p": 14, "S 3p": 4, "N 2p": 4, "H 1s": 1, "Cl 3p": 1, "the rest": 4}}, "structure": {"cell": {"a": 7.19, "b": 7.838, "c": 13.039, "alpha": 90.97, "beta": 78.8, "gamma": 73.45}, "sites": [["C", "2i", 0.0194, 0.277, 0.4426], ["C", "2i", 0.0675, 0.1313, 0.6093], ["C", "2i", 0.099, 0.365, 0.3655], ["C", "2i", 0.142, 0.2204, 0.517], ["C", "2i", 0.1365, 0.9741, 0.7648], ["C", "2i", 0.159, 0.8287, 0.929], ["C", "2i", 0.2011, 0.0477, 0.6765], ["C", "2i", 0.2318, 0.3474, 0.9398], ["C", "2i", 0.2495, 0.8992, 0.8411], ["C", "2i", 0.2561, 0.7605, 0.0073], ["C", "2i", 0.3142, 0.27, 0.4909], ["C", "2i", 0.4547, 0.6325, 0.1715], ["C", "2i", 0.447, 0.8997, 0.8368], ["C", "2i", 0.4561, 0.7559, 1.0006], ["C", "2i", 0.4526, 0.1695, 0.0867], ["H", "2i", -0.0181, 0.9748, 0.7808], ["H", "2i", 0.0057, 0.8311, 0.9355], ["H", "2i", 0.1217, 0.7492, 0.5518], ["H", "2i", 0.1614, 0.3834, 1.0223], ["H", "2i", 0.1792, 0.7085, 0.0735], ["H", "2i", 0.173, 0.4606, 0.8963], ["H", "2i", 0.193, 0.2314, 0.9127], ["H", "2i", 0.3034, 0.1615, 0.092], ["H", "2i", 0.354, 0.0476, 0.6554], ["H", "2i", 0.3251, 0.7409, 0.2101], ["H", "2i", 0.4076, 0.5144, 0.1574], ["H", "2i", 0.4436, 0.3996, 0.775], ["H", "2i", 0.478, 0.0413, 0.227], ["O", "2i", 0.1087, 0.8664, 0.374], ["N", "2i", 0.4437, 0.316, 0.925], ["S", "2i", 0.3257, 0.3842, 0.3797], ["Cl", "2i", 0.0036, 0.5448, 0.7366], ["Cl", "2i", 0.489, 0.759, 0.4488]], "relaxed_in": "r²SCAN+rVV10", "starting_structure": "a measured one from the Crystallography Open Database"}, "ground_state": {"method": "r²SCAN+rVV10", "program": "our DFT code", "energy_above_hull_meV_per_atom": 274, "magnetic_order": "none"}, "notes_on_the_results": {"notes": ["The remaining notes are on the crystal's structure and ground state.", "Its volume ends 8% smaller than in the measured structure from which it began. The calculation leaves out thermal and zero-point expansion.", "In our tests on crystals of molecules, so narrow a gap in r²SCAN+rVV10 was typically 25 to 40% narrower than HSE06's, which may itself be too narrow."]}, "run_times": {"this_property": ["Our DFT code, r²SCAN+rVV10 single point with density of states (66 atoms, 48 k-points, 360-point k-mesh for the density of states): 2.8 min on 16 vCPUs (AMD EPYC)."]}}